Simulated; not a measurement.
{"title": "Sn dissolved in Ti₅Si₃", "series": ["Guests in Ti₅Si₃, between the sites", "Guests in Ti₅Si₃, on the Si site", "Guests in Ti₅Si₃, on the Ti site", "Sn in silicides, between the sites", "Sn in silicides, on a metal's site", "Sn in silicides, on a non-metal's site"], "method": "Plane-wave PAW DFT in our DFT code, in a neutral periodic cell of the ideal crystal, of fixed size, at 0 K, with no zero-point energy or spin–orbit coupling. The learned potential PET-OMat-S 1.0 proposed starting structures, and gives none of the values. r²SCAN relaxed them with quicker settings: a 2×2×2 k-mesh, a smearing of 0.2 eV, coarser grids, larger cores for a host's late metals, and plane waves that fade out around 390 eV. r²SCAN's energies are single points at those structures, on a 5×5×5 mesh (interpolated from a coarser one) with that cutoff at 390 eV and a search for lower electronic and magnetic states, and are extrapolated from a smearing of 0.1 eV to none. PBEsol, RPBE and optB86b-vdW gave single points on the coarse mesh, with spin only where r²SCAN has moments and with those structures stretched to each one's own lattice, and take r²SCAN's correction for the mesh.", "definitions": "A solution energy is that of putting one guest atom in the crystal, and is positive where that costs energy. The guest comes from white (β) Sn. A removed host atom goes to a reservoir at either of two limits. Each is where the host meets that pure element (hexagonal close-packed Ti; diamond-cubic Si) or, if that comes first, where the other element's vacancies cost nothing. Each method has its own limits, which are named as in r²SCAN. These are outer bounds, which ignore antisites, the host's other compounds and any that the guest would form. A relaxation volume is by how much the defect would swell the crystal at a fixed shape (which the bulk modulus also assumes), from the cell's pressure. The strain energy is roughly what that swelling would take off the solution energy, and hasn't been taken off. A route's highest saddle includes the making of any vacancy, and so is its activation energy in equilibrium, along its easiest direction. Routes and sites that aren't listed aren't compared, and may be lower.", "known_errors": "These solution energies haven't been checked against measurements. Interstitials' barriers in compounds haven't been checked against measurements. In compounds, activation energies were on average 51% off the measured ones, and 9 of 10 were too high. That misses our mark for the values. In tests, a final mesh 1.6 times as dense moved 9 solution energies by 0.03 eV on average (0.9% of their size, and 0.06 eV at most). Cells of twice the size moved 15 solution energies by 0.05 eV on average (1.4% of their size, and 0.19 eV at most). VASP in our DFT code's place moved 9 solution energies by 0.01 eV on average (0.3% of their size, and 0.03 eV at most).", "doubts": ["Some of these results are doubtful; see the notes after them."], "host": {"name": "Ti₅Si₃", "structure": "Mn₅Si₃ type", "space_group": "P6_3/mcm (193)", "r²SCAN lattice constants, Å": [7.444, 7.444, 5.113], "r²SCAN bulk modulus, GPa": 148, "supercell": "144 sites, at least 12.89 Å from their images", "formation energy, eV per atom": {"r²SCAN": -0.81, "PBEsol": -0.84, "RPBE": -0.75, "optB86b-vdW": -0.78}, "r²SCAN chemical potentials, in eV from the pure elements'": {"Ti-rich": {"Ti": 0.0, "Si": -2.17}, "Si-rich": {"Ti": -1.3, "Si": 0.0}}}, "sites": {"on the Ti site": {"solution energy, eV": {"against pure Ti": {"r²SCAN": 2.18, "PBEsol": 1.97, "RPBE": 2.11, "optB86b-vdW": 2.05}, "Ti-rich": {"r²SCAN": 2.18, "PBEsol": 1.97, "RPBE": 2.11, "optB86b-vdW": 2.05}, "Si-rich": {"r²SCAN": 0.88, "PBEsol": 0.63, "RPBE": 0.91, "optB86b-vdW": 0.81}}, "agreement": "r²SCAN, PBEsol, RPBE and optB86b-vdW put its value against pure Ti from 1.97 to 2.18 eV, a spread of 10% of r²SCAN's value.", "in r²SCAN": {"guest's nearest atoms' distances, Å": {"Si": [2.67, 2.67, 2.97, 3.05, 3.05], "Ti": [3.06, 3.06, 3.14, 3.14, 3.14, 3.14, 3.22, 3.22, 3.22, 3.22]}, "guest's moment, μB": 0.0, "relaxation volume, Å³": 4.2, "those distances in the perfect crystal, Å": {"Si": [2.56, 2.56, 2.66, 2.77, 2.77], "Ti": [3.12, 3.12, 3.12, 3.12, 3.16, 3.16, 3.16, 3.16, 3.23, 3.23]}, "guest's distance from the site, Å": 0.21, "largest move of a host atom, Å": 0.2, "strain energy of the fixed cell, eV": 0.0, "atoms around the guest (x y z from it, Å)": "Si 2.22 1.47 0.00; Si -2.39 -1.19 0.00; Si 1.49 -2.57 0.00; Si 0.66 -1.14 2.75; Si 0.66 -1.14 -2.75; Ti 0.12 3.06 0.00; Ti -2.71 1.42 0.00; Ti -1.75 -0.19 2.59; Ti -1.75 -0.19 -2.59; Ti 1.04 1.42 2.59; Ti 1.04 1.42 -2.60; Ti -0.79 -2.84 -1.29; Ti -0.79 -2.84 1.29; Ti 2.86 -0.74 1.29; Ti 2.86 -0.74 -1.29", "each Wyckoff site's energy over the lowest, with the quicker settings, eV": [["4d", 0.82], ["6g", 0.0]]}}, "on the Si site": {"solution energy, eV": {"against pure Si": {"r²SCAN": 1.42, "PBEsol": 1.52, "RPBE": 1.5, "optB86b-vdW": 1.45}, "Ti-rich": {"r²SCAN": -0.76, "PBEsol": -0.72, "RPBE": -0.5, "optB86b-vdW": -0.61}, "Si-rich": {"r²SCAN": 1.42, "PBEsol": 1.52, "RPBE": 1.5, "optB86b-vdW": 1.45}}, "agreement": "r²SCAN, PBEsol, RPBE and optB86b-vdW put its value against pure Si from 1.42 to 1.52 eV, a spread of 7% of r²SCAN's value.", "in r²SCAN": {"guest's nearest atoms' distances, Å": {"Ti": [2.66, 2.67, 2.72, 2.72, 2.72, 2.72, 2.78, 2.87, 2.88], "Si": [3.02, 3.02]}, "guest's moment, μB": 0.0, "relaxation volume, Å³": 9.8, "those distances in the perfect crystal, Å": {"Ti": [2.56, 2.56, 2.63, 2.63, 2.63, 2.63, 2.66, 2.77, 2.77], "Si": [3.02, 3.02]}, "guest's distance from the site, Å": 0.0, "largest move of a host atom, Å": 0.12, "strain energy of the fixed cell, eV": 0.02, "atoms around the guest (x y z from it, Å)": "Ti -0.44 -2.63 0.00; Ti 2.50 -0.93 0.00; Ti -2.35 -0.39 1.31; Ti 1.51 1.84 1.31; Ti 1.51 1.84 -1.31; Ti -2.35 -0.39 -1.31; Ti -1.39 2.41 0.00; Ti 0.54 -0.94 -2.66; Ti 0.54 -0.94 2.66; Si -0.80 1.39 -2.55; Si -0.81 1.39 2.55"}}, "added, as an interstitial": {"solution energy, eV": {"r²SCAN": 1.03, "PBEsol": 0.85, "RPBE": 1.06, "optB86b-vdW": 0.87}, "agreement": "r²SCAN, PBEsol, RPBE and optB86b-vdW put it from 0.85 to 1.06 eV, a spread of 20% of r²SCAN's value.", "in r²SCAN": {"form": "The guest is on a site of Si, 0.01 Å from its centre. An atom of Si (3.1 Å from the guest) lies off the sites, 2.42 Å from an atom of Ti.", "guest's nearest atoms' distances, Å": {"Ti": [2.69, 2.69, 2.72, 2.72, 2.72, 2.72, 2.79, 2.89, 2.92], "Si": [3.02, 3.02, 3.15]}, "guest's moment, μB": 0.0, "relaxation volume, Å³": 22.2, "atoms around the guest (x y z from it, Å)": "Ti -0.55 -2.63 -0.12; Ti 2.56 -0.84 -0.12; Ti 1.52 1.84 1.30; Ti -2.36 -0.39 1.30; Ti -2.35 -0.40 -1.32; Ti 1.52 1.84 -1.32; Ti -1.40 2.42 -0.02; Ti 0.54 -0.94 -2.68; Ti 0.49 -0.84 2.76; Si -0.82 1.42 2.53; Si -0.80 1.39 -2.55; Si 1.44 -2.50 1.26", "strain energy of the fixed cell, eV": 0.1}}}, "compared": {"Ti-rich": {"lowest of these sites": {"r²SCAN": "Si site", "PBEsol": "Si site", "RPBE": "Si site", "optB86b-vdW": "Si site"}, "each route's highest saddle over the guest on its lowest site, eV": {"as an interstitial": {"r²SCAN": 4.72, "PBEsol": 4.44, "RPBE": 4.4, "optB86b-vdW": 4.31}, "by Ti vacancies": {"r²SCAN": 8.08, "PBEsol": 7.94, "RPBE": 7.33, "optB86b-vdW": 7.66}}, "lowest of these routes": {"r²SCAN": "as an interstitial", "PBEsol": "as an interstitial", "RPBE": "as an interstitial", "optB86b-vdW": "as an interstitial"}}, "Si-rich": {"lowest of these sites": {"r²SCAN": "Ti site", "PBEsol": "Ti site", "RPBE": "Ti site", "optB86b-vdW": "Ti site"}, "each route's highest saddle over the guest on its lowest site, eV": {"as an interstitial": {"r²SCAN": 3.09, "PBEsol": 3.09, "RPBE": 2.99, "optB86b-vdW": 2.89}, "by Ti vacancies": {"r²SCAN": 3.84, "PBEsol": 3.91, "RPBE": 3.51, "optB86b-vdW": 3.76}}, "lowest of these routes": {"r²SCAN": "as an interstitial", "PBEsol": "as an interstitial", "RPBE": "as an interstitial", "optB86b-vdW": "as an interstitial"}}}, "notes_on_the_results": {"doubts": ["The route as an interstitial has doubts, which its own record lists.", "The route by Ti vacancies has doubts, which its own record lists."]}, "run_times": ["r²SCAN relaxation of the perfect supercell, in our DFT code (144 atoms): 132 s on 16 vCPUs (AMD EPYC).", "r²SCAN single points at the full cutoff, on the fine mesh with a search for lower electronic states, and on the coarse mesh, in our DFT code, 9 runs (144 to 145 atoms): 1,167 to 6,706 s each on 32 vCPUs (AMD EPYC, AMD EPYC 9755, Intel Xeon).", "single points in PBEsol, RPBE, optB86b-vdW, in our DFT code, 4 runs (144 to 145 atoms): 230 to 9,075 s each on 8 vCPUs (AMD EPYC, Intel Xeon).", "relaxations of a reference crystal or molecule in each functional, in our DFT code, 8 runs (2 to 16 atoms): 5 to 49 s each on 8 vCPUs (AMD EPYC).", "a search for single sites' forms with the learned potential PET-OMat-S 1.0, which only proposes structures, 2 runs (144 atoms): 84 to 230 s each on 4 vCPUs (AMD EPYC).", "r²SCAN relaxations of one site, in our DFT code, 2 runs (144 atoms): 162 to 284 s each on 8 vCPUs (AMD EPYC, Intel Xeon).", "a search for forms and paths with the learned potential PET-OMat-S 1.0, which only proposes structures, 2 runs (145 atoms): 1,461 to 1,916 s each on 8 vCPUs (AMD EPYC).", "a stretch of the search for the lowest path, which is many r²SCAN relaxations and elastic bands, in our DFT code, 6 runs (145 atoms): 99 to 6,170 s each on 16 vCPUs (Intel Xeon)."]}